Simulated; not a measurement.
{"formula": "C2H2Cl4", "space_group": "P2_12_12_1", "property": "orbital make-up of the electronic states", "method": {"name": "r²SCAN+rVV10, with Löwdin's projections of the states", "program": "our DFT code", "known_error": "In our tests on 61 crystals, our DFT code and VASP agreed within 0.05 eV on a centre and 1 point on a share nine times in ten, but another choice of orbitals often changes a share by 10 to 60% of itself, and typically moves a centre by 0.1 eV, or by 0.3 for an early metal's d and 0.7 for a metal's p."}, "notes": ["Our DFT code projects the states on free atoms' orbitals, made orthogonal by Löwdin's method, and our own script averages over energy, so counts and shares are approximate.", "A shell's centre is the mean energy of the middle 80% of its filled states, over all its element's atoms, and its marks are the means around their 10% and 90% points. Its count includes its share of the bonds, so a formally empty shell has one too.", "Energies are from the valence-band top, and states are counted down to −12 eV, or −17 for C 2p and Cl 3p. A shell may have gaps between its marks, so its centre is a mean and needn't be a level. Weight in a distant band can pull a mark far out, and the centre too.", "The shares of the highest filled and the lowest empty state are means over any states that are degenerate with them. Those within 0.3 eV can differ, since a flatter band nearby can outweigh that state.", "The rest of the states lies in shells that aren't named, such as most elements' outer s, or in no orbital, as between the atoms.", "The remaining notes are on the crystal's structure and ground state.", "In a crystal of molecules, the gap in r²SCAN+rVV10 was typically 35 to 45% narrower than by G₀W₀ in our tests."], "values": {"filled_shells": {"C 2p": {"electrons_per_atom": 2.9, "centre_eV": null, "lower_mark_eV": null, "upper_mark_eV": -2.9}, "H 1s": {"electrons_per_atom": 0.7, "centre_eV": -5.47, "lower_mark_eV": -9.6, "upper_mark_eV": -0.8}, "Cl 3p": {"electrons_per_atom": 5.1, "centre_eV": -1.71, "lower_mark_eV": -5.4, "upper_mark_eV": -0.3}}, "shares_within_0.3_eV_of_the_valence_band_top_percent": {"Cl 3p": 94, "C 2p": 3, "H 1s": 2, "the rest": 1}, "shares_within_0.3_eV_of_the_conduction_band_bottom_percent": {"Cl 3p": 41, "C 2p": 25, "the rest": 34}, "shares_of_the_highest_filled_state_percent": {"Cl 3p": 96, "C 2p": 2, "H 1s": 1, "the rest": 1}, "shares_of_the_lowest_empty_state_percent": {"Cl 3p": 40, "C 2p": 24, "the rest": 35}}, "structure": {"cell": {"a": 8.589, "b": 10.265, "c": 12.637}, "sites": [["C", "4a", 0.2251, 0.0853, 0.2909], ["C", "4a", 0.2263, 0.3485, 0.7641], ["C", "4a", 0.2507, 0.1589, 0.3941], ["C", "4a", 0.252, 0.4218, 0.8675], ["H", "4a", 0.1515, 0.7744, 0.8844], ["H", "4a", 0.165, 0.4998, 0.354], ["H", "4a", 0.1646, 0.6958, 0.2389], ["H", "4a", 0.1692, 0.968, 0.771], ["Cl", "4a", 0.0715, 0.9703, 0.2997], ["Cl", "4a", 0.0783, 0.4931, 0.9163], ["Cl", "4a", 0.0865, 0.2543, 0.4303], ["Cl", "4a", 0.0863, 0.2225, 0.7766], ["Cl", "4a", 0.1694, 0.4608, 0.6641], ["Cl", "4a", 0.1647, 0.6845, 0.4628], ["Cl", "4a", 0.1897, 0.1976, 0.187], ["Cl", "4a", 0.1994, 0.953, 0.9959]], "relaxed_in": "r²SCAN+rVV10", "starting_structure": "a measured one from the Crystallography Open Database"}, "ground_state": {"method": "r²SCAN+rVV10", "program": "our DFT code", "energy_above_hull_meV_per_atom": 85, "magnetic_order": "none"}, "notes_on_the_results": {"notes": ["Part of C 2p lies far down, among the s bands, which pull its lower mark down to −14.2 eV, and can pull its centre too, which comes out at −6.51 eV, so neither is given as a value.", "The remaining notes are on the crystal's structure and ground state.", "Its volume ends 7% smaller than in the measured structure from which it began. The calculation leaves out thermal and zero-point expansion."]}, "run_times": {"this_property": ["Our DFT code, r²SCAN+rVV10 single point with density of states (64 atoms, 3×3×3 k-mesh, 210-point k-mesh for the density of states): 11 min on 16 vCPUs (Intel Xeon)."]}}